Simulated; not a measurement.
{"material": "amorphous SiO₂/largely crystalline HfO₂ with an oxide layer of 75% Lu and 25% Sr", "family": "dipole layers between amorphous silica and largely crystalline hafnia", "design": {"dopant": "Lu", "codopant": "Sr", "share": 25}, "added_cations_1e14_per_cm2": {"Lu": 5.44, "Sr": 1.81}, "method": "Learned potentials made this structure. NEP89 quenched the two films, and PET-MAD relaxed them, and then, with every mass set to 25 u, melted the middle of the stack at 5000 K, held it at 3200 K for 4.5 ps, cooled it to 1400 K in 9 ps and then to 100 K, and relaxed it. r²SCAN at 500 eV (PAW, Γ point, dipole correction) then relaxed it for up to 12 steps, towards 0.12 eV/Å. Atoms tagged 0 stayed where the potentials put them, and those tagged 2 moved as one body. The undoped stacks' and crystalline oxides' values were calculated beforehand in the DFT code, with the same PAW files. A threshold shift is the vacuum step of a blank, which is the same stack with a layer of HfO₂, less this stack's.", "check_against_measurements": "This method missed its check: for six elements, differences between mean shifts were 0.32 V off, where 0.25 was allowed and predicting no change gives 0.44. That supports a large change's direction, and not its size. The other quantities are unchecked. No measured shift was compared for Lu. Measured with Sr alone, in other stacks: the most negative of five caps of unknown dose (Kirsch et al., Applied Physics Letters, 2008), whose shifts were 0.25 to 0.6 V in size (Sivasubramani et al., VLSI Symposium 2007).", "limits": "There is no silicon channel, gate metal or fixed charge, and the layer was put at the interface by hand. The potentials have no explicit long-range electrostatics. PET-MAD's energies favour large dipoles more than r²SCAN's do, so it probably exaggerates differences between layers. The slab's free faces can set its gap. The melt's height is fixed by an assumed volume for each oxide, which the added thickness mostly repeats.", "note": "This is one small glass. Its step scatters from glass to glass by 0.6 to 1.2 V, depending on the layer, so only the mean of many is a prediction. A state's shares are as the DFT code divides it among the atoms, and another division would give other shares.", "zero_of_the_shifts": "The blank only adds HfO₂ to HfO₂, which should shift nothing, yet its vacuum step lies 0.26 ± 0.05 V from that of the stack with no layer, for an unknown cause. So the zero of these shifts is unsure by about that much, and those from the blank were mostly more negative than the measured ones.", "threshold_shift_of_all_cells_V": {"mean": -0.418, "standard_error": 0.079, "cells": 126, "mean_from_the_stack_with_no_layer": -0.154}, "r2SCAN": {"vacuum_step_hafnia_less_silica_eV": -1.134, "slab_gap_eV": 3.719, "highest_filled_state_shares": {"Si": 0.0, "O": 0.92, "Hf": 0.05, "Lu": 0.01, "Sr": 0.03}, "lowest_empty_state_shares": {"Si": 0.0, "O": 0.4, "Hf": 0.6, "Lu": 0.0, "Sr": 0.0}, "threshold_shift_V": -0.493, "largest_force_left_eV_per_angstrom": 0.377, "dopants": {"Lu": {"effective_coordination_number": 4.98, "oxygen_bond_angstrom": 2.195, "share_of_its_oxygens_on_Si": 0.73, "share_of_its_oxygens_on_Hf": 0.27}, "Sr": {"effective_coordination_number": 5.27, "oxygen_bond_angstrom": 2.545, "share_of_its_oxygens_on_Si": 0.55, "share_of_its_oxygens_on_Hf": 0.45}}, "Si_O_Si_bridges": 38, "oxygens_on_one_Si": 19, "O_O_bonds": 0}, "structure_from_the_learned_potentials": {"cell_angstrom": [10.5, 10.5, 29.0], "elements": "Si Si O O Si O O Si O Si Si Si O O O O Si Si O O O O Si O O O O O Si O Si O O O O O Si O Si O Si O O O O O O O O O Si O Si Si Si Si O Si O O O O O Si Si O O O O O O Si O O O O O O Hf O O O O O Hf O O Hf O Hf O O Hf O O O Hf Hf O Hf Hf O O Hf O O O O Hf Hf O Hf Hf Hf O O O O Hf O O O O O O O Hf O Hf Hf O O Hf O O O O Hf Hf Hf O Hf O O O O O O Lu Sr O O Lu Lu Lu Lu O O O Lu O Sr O", "tags": "1001111011100101110100101010010110101001110001111110100011100001001110101122122121122222211111211212222112122221212111122211111121222121212111221111111111111111111", "positions_angstrom": [[9.722, 2.139, 16.84], [10.06, 7.42, 6.233], [2.42, 7.739, 7.371], [3.65, 8.085, 9.679], [3.106, 0.367, 14.193], [10.367, 3.448, 8.861], [8.253, 2.185, 9.503], [6.4, 3.985, 6.779], [5.014, 7.735, 11.81], [1.666, 6.098, 15.649], [8.636, 9.439, 13.035], [7.18, 6.887, 5.927], [9.618, 8.591, 7.285], [6.594, 0.714, 11.06], [2.889, 2.609, 8.296], [0.498, 9.454, 9.561], [1.974, 1.96, 11.906], [8.727, 3.698, 9.015], [6.654, 5.325, 5.837], [0.61, 2.135, 12.814], [2.307, 5.9, 5.576], [6.117, 7.909, 5.196], [3.728, 4.507, 11.352], [0.992, 3.598, 6.77], [4.331, 4.173, 9.859], [8.722, 7.001, 5.367], [9.318, 7.43, 9.984], [6.251, 1.048, 8.343], [8.091, 9.01, 7.65], [4.855, 4.462, 12.438], [3.432, 8.661, 8.222], [1.836, 1.012, 10.549], [5.722, 2.399, 14.143], [0.709, 1.144, 8.217], [10.068, 5.901, 12.048], [4.889, 4.062, 7.349], [8.904, 6.172, 10.999], [2.571, 5.163, 8.05], [4.986, 8.916, 5.821], [2.373, 8.347, 11.96], [1.536, 0.154, 9.195], [9.326, 9.597, 11.56], [0.806, 8.001, 5.329], [0.138, 6.085, 6.994], [6.625, 2.439, 6.198], [4.502, 10.043, 14.079], [7.097, 8.897, 12.907], [7.482, 6.656, 11.64], [0.232, 2.832, 17.955], [8.591, 4.823, 10.156], [3.509, 7.54, 11.204], [2.778, 10.134, 8.214], [9.557, 9.009, 10.098], [1.266, 2.675, 8.104], [3.678, 4.028, 8.416], [6.469, 0.862, 6.719], [3.063, 5.984, 11.215], [6.39, 7.407, 12.567], [8.426, 0.419, 13.659], [7.447, 4.266, 7.979], [7.717, 10.283, 6.662], [4.834, 8.659, 7.427], [3.55, 8.438, 5.135], [7.203, 0.985, 9.655], [1.484, 5.181, 6.824], [7.299, 7.582, 7.412], [2.45, 3.463, 11.515], [8.223, 9.738, 9.182], [2.379, 9.628, 18.168], [5.354, 0.035, 5.794], [6.174, 6.722, 13.987], [2.321, 7.546, 5.757], [5.101, 0.777, 19.852], [8.365, 2.204, 17.778], [3.689, 4.357, 23.814], [6.134, 7.851, 23.862], [7.882, 0.974, 20.199], [6.454, 6.099, 22.05], [7.57, 0.851, 22.33], [2.572, 0.879, 20.148], [3.733, 6.096, 21.854], [10.372, 8.187, 19.503], [2.582, 7.892, 20.197], [8.987, 9.599, 21.853], [7.571, 4.35, 22.336], [8.941, 7.852, 23.811], [3.688, 0.852, 23.805], [2.322, 7.848, 22.332], [6.129, 0.847, 23.855], [1.5, 4.452, 18.485], [5.146, 7.905, 20.075], [2.832, 6.77, 14.732], [9.129, 9.692, 19.818], [8.246, 4.682, 13.995], [8.935, 0.853, 23.806], [2.744, 6.182, 18.33], [1.436, 7.732, 18.377], [10.235, 6.099, 23.439], [7.932, 7.781, 20.179], [2.322, 4.35, 22.336], [4.987, 9.597, 23.433], [6.452, 2.601, 22.048], [1.207, 9.6, 22.052], [6.417, 4.567, 18.175], [3.008, 1.312, 15.502], [6.133, 4.346, 23.865], [1.109, 7.494, 16.393], [8.981, 2.604, 21.854], [4.984, 6.098, 23.441], [2.319, 0.851, 22.334], [3.732, 2.607, 21.855], [9.211, 5.999, 19.699], [7.574, 7.849, 22.335], [4.125, 2.605, 19.762], [1.203, 6.099, 22.045], [1.71, 9.972, 14.203], [5.907, 4.312, 16.242], [10.416, 4.248, 20.009], [9.23, 2.626, 19.742], [8.939, 4.357, 23.811], [3.735, 9.597, 21.849], [1.202, 2.6, 22.044], [2.641, 4.324, 20.192], [5.257, 9.44, 18.115], [0.196, 6.013, 18.342], [2.823, 2.58, 18.179], [1.547, 0.968, 18.324], [6.126, 0.773, 16.367], [10.234, 9.598, 23.441], [4.093, 6.191, 19.804], [0.884, 7.847, 23.861], [0.878, 0.851, 23.863], [4.984, 2.6, 23.44], [5.37, 6.269, 18.15], [0.882, 4.347, 23.862], [7.867, 4.231, 20.003], [3.691, 7.85, 23.804], [3.956, 9.559, 19.718], [10.233, 2.6, 23.438], [6.665, 7.889, 18.402], [5.146, 4.416, 19.848], [6.518, 0.674, 18.244], [6.458, 9.598, 22.042], [8.981, 6.101, 21.853], [7.917, 9.653, 18.289], [5.607, 2.602, 18.235], [1.851, 4.724, 16.452], [6.92, 7.901, 16.497], [10.126, 4.254, 13.485], [4.79, 8.114, 15.582], [0.449, 5.871, 14.558], [10.499, 0.677, 16.715], [10.467, 0.775, 14.45], [6.168, 0.652, 13.221], [1.259, 7.891, 13.604], [6.198, 4.492, 14.068], [9.796, 2.685, 15.336], [10.42, 0.792, 19.544], [7.964, 5.994, 18.118], [4.84, 2.343, 16.079], [9.675, 8.636, 13.958], [8.621, 6.721, 15.48], [3.122, 1.256, 12.8]]}, "structure_after_r2SCAN": {"cell_angstrom": [10.5, 10.5, 29.0], "elements": "Si Si O O Si O O Si O Si Si Si O O O O Si Si O O O O Si O O O O O Si O Si O O O O O Si O Si O Si O O O O O O O O O Si O Si Si Si Si O Si O O O O O Si Si O O O O O O Si O O O O O O Hf O O O O O Hf O O Hf O Hf O O Hf O O O Hf Hf O Hf Hf O O Hf O O O O Hf Hf O Hf Hf Hf O O O O Hf O O O O O O O Hf O Hf Hf O O Hf O O O O Hf Hf Hf O Hf O O O O O O Lu Sr O O Lu Lu Lu Lu O O O Lu O Sr O", "tags": "1001111011100101110100101010010110101001110001111110100011100001001110101122122121122222211111211212222112122221212111122211111121222121212111221111111111111111111", "positions_angstrom": [[9.953, 2.064, 16.523], [10.06, 7.42, 6.233], [2.42, 7.739, 7.371], [3.717, 8.025, 9.636], [2.994, 0.06, 14.261], [10.36, 3.425, 8.857], [8.201, 2.218, 9.543], [6.4, 3.985, 6.779], [4.955, 7.556, 11.797], [1.88, 5.807, 15.261], [8.539, 9.258, 12.982], [7.18, 6.887, 5.927], [9.618, 8.591, 7.285], [6.567, 0.739, 11.161], [2.889, 2.609, 8.296], [0.489, 9.481, 9.574], [2.04, 1.833, 11.895], [8.724, 3.694, 9.026], [6.654, 5.325, 5.837], [0.555, 1.976, 12.562], [2.307, 5.9, 5.576], [6.117, 7.909, 5.196], [3.718, 4.475, 11.312], [0.992, 3.598, 6.77], [4.34, 4.102, 9.845], [8.722, 7.001, 5.367], [9.413, 7.368, 9.887], [6.251, 1.048, 8.343], [8.091, 9.01, 7.65], [4.926, 4.551, 12.288], [3.432, 8.661, 8.222], [2.01, 0.962, 10.509], [5.357, 2.317, 13.988], [0.709, 1.144, 8.217], [10.189, 6.006, 12.008], [4.889, 4.062, 7.349], [8.984, 6.181, 10.954], [2.571, 5.163, 8.05], [4.986, 8.916, 5.821], [2.303, 8.281, 11.813], [1.545, 0.144, 9.184], [9.282, 9.455, 11.546], [0.806, 8.001, 5.329], [0.138, 6.085, 6.994], [6.625, 2.439, 6.198], [4.388, 9.763, 14.191], [6.983, 8.782, 12.882], [7.554, 6.686, 11.532], [0.543, 2.726, 17.556], [8.658, 4.777, 10.208], [3.465, 7.447, 11.133], [2.778, 10.134, 8.214], [9.549, 8.959, 10.044], [1.266, 2.675, 8.104], [3.678, 4.028, 8.416], [6.469, 0.862, 6.719], [2.971, 5.896, 11.074], [6.371, 7.265, 12.475], [8.402, 0.24, 13.633], [7.447, 4.266, 7.979], [7.717, 10.283, 6.662], [4.834, 8.659, 7.427], [3.55, 8.438, 5.135], [7.068, 1.097, 9.746], [1.484, 5.181, 6.824], [7.299, 7.582, 7.412], [2.528, 3.364, 11.616], [8.237, 9.644, 9.177], [2.634, 9.481, 17.81], [5.354, 0.035, 5.794], [6.274, 6.461, 13.85], [2.321, 7.546, 5.757], [5.424, 0.666, 19.516], [8.609, 2.167, 17.457], [3.993, 4.256, 23.436], [6.438, 7.75, 23.484], [8.19, 0.869, 19.827], [6.758, 5.998, 21.671], [7.875, 0.75, 21.951], [2.89, 0.798, 19.71], [4.037, 5.995, 21.475], [10.605, 8.029, 19.082], [2.859, 7.774, 19.825], [9.292, 9.498, 21.474], [7.876, 4.25, 21.957], [9.246, 7.751, 23.432], [3.992, 0.751, 23.426], [2.627, 7.748, 21.953], [6.433, 0.746, 23.476], [1.808, 4.325, 18.133], [5.417, 7.837, 19.682], [2.824, 6.324, 14.056], [9.428, 9.617, 19.42], [8.318, 4.359, 13.485], [9.24, 0.752, 23.428], [3.048, 6.038, 17.995], [1.738, 7.59, 18.017], [10.54, 5.998, 23.06], [8.204, 7.683, 19.798], [2.627, 4.25, 21.958], [5.292, 9.496, 23.055], [6.757, 2.5, 21.669], [1.512, 9.499, 21.673], [6.726, 4.448, 17.914], [2.888, 0.924, 15.684], [6.437, 4.245, 23.487], [1.719, 7.292, 16.023], [9.286, 2.504, 21.475], [5.289, 5.997, 23.063], [2.623, 0.75, 21.956], [4.036, 2.506, 21.477], [9.522, 5.944, 19.287], [7.878, 7.748, 21.957], [4.413, 2.481, 19.431], [1.508, 5.998, 21.666], [1.613, 9.699, 14.118], [6.113, 4.187, 15.984], [10.715, 4.156, 19.621], [9.561, 2.506, 19.391], [9.244, 4.256, 23.433], [4.04, 9.496, 21.471], [1.506, 2.499, 21.666], [2.936, 4.188, 19.836], [5.5, 9.406, 17.745], [0.504, 5.883, 17.905], [3.175, 2.506, 17.786], [1.897, 0.849, 17.732], [6.249, 0.816, 15.934], [10.539, 9.498, 23.062], [4.397, 6.094, 19.451], [1.188, 7.746, 23.483], [1.183, 0.75, 23.485], [5.289, 2.499, 23.062], [5.665, 6.151, 17.815], [1.187, 4.246, 23.483], [8.169, 4.135, 19.621], [3.996, 7.749, 23.425], [4.202, 9.494, 19.342], [10.538, 2.499, 23.06], [6.901, 7.827, 18.037], [5.45, 4.317, 19.541], [6.753, 0.571, 17.843], [6.763, 9.497, 21.663], [9.286, 6.0, 21.475], [8.177, 9.585, 17.898], [5.9, 2.497, 17.939], [2.304, 4.497, 16.091], [6.991, 7.872, 16.127], [10.261, 4.054, 13.23], [4.706, 7.594, 15.411], [0.396, 5.604, 14.569], [10.634, 0.568, 16.382], [10.461, 0.584, 14.171], [6.142, 0.476, 13.678], [1.108, 7.592, 13.319], [6.275, 4.235, 13.803], [9.96, 2.591, 15.017], [10.72, 0.668, 19.09], [8.252, 5.915, 17.722], [4.738, 2.392, 15.995], [9.572, 8.426, 13.882], [8.518, 6.412, 15.158], [2.984, 1.113, 12.986]]}, "run_times": ["melt and quench of 2 cells with the learned potential PET-MAD, 64 runs (163 atoms): 2,035 to 5,457 s each on 4 vCPUs (AMD EPYC, Intel Xeon).", "r²SCAN relaxation, 127 runs (163 atoms): 138 to 1,285 s each on 16 vCPUs (AMD EPYC, Intel Xeon).", "HSE06 single point, 4 runs (163 atoms): 678 to 1,212 s each on 16 vCPUs (Intel Xeon)."]}